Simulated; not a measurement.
{"formula": "CaFe4Sb12", "space_group": "Im-3", "property": "relaxed structure and ground state", "method": {"name": "r²SCANh", "program": "dft", "in_general": "The crystal is relaxed with density functional theory in a plane-wave PAW code, using r²SCANh, a hybrid of r²SCAN with a tenth of exact exchange, with spin. DFT starts from a learned potential's guess (PET-MAD or PET-OMat) where that lies near the starting structure, and from the starting structure too where the guess goes far. A few collinear magnetic orders are tried wherever a moment survives, and the relaxation keeps the starting symmetry unless such an order lowers it. All this is at 0 K, for perfectly ordered crystals, without zero-point energy, spin–orbit coupling, a Hubbard U or long-range dispersion forces. Here r²SCAN relaxes each crystal first and searches its magnetic orders. r²SCANh then relaxes it again on a coarser k-mesh, and its energy is corrected to the usual mesh by the change that r²SCAN shows between the two. That leaves an error of about 2 meV per atom in an insulator, and up to 20 in a metal. Where both functionals give a crystal no moments and a gap of over 0.15 eV, and r²SCAN shows that the coarser mesh displaces its structure, that is corrected in the same way.", "caveats": ["In a magnetic alloy or element, r²SCANh has several states of the d orbitals, and one of lower symmetry may lie below this one. In our tests in HSE06 one did in four of eight such metals, by 0.04 to 0.21 eV per atom. Opposed spins can themselves lower the symmetry and reach such a state, so the difference between the two orders may be off by as much."]}, "notes": ["In a magnetic alloy or element, r²SCANh has several states of the d orbitals, and one of lower symmetry may lie below this one. In our tests in HSE06 one did in four of eight such metals, by 0.04 to 0.21 eV per atom. Opposed spins can themselves lower the symmetry and reach such a state, so the difference between the two orders may be off by as much.", "r²SCANh began from r²SCAN's result, and ran on a coarser k-mesh. Its energy is corrected to the usual mesh by the change that r²SCAN shows between the two, which in a metal leaves it uncertain by 5 to 20 meV per atom."], "structure": {"cell": {"a": 9.228}, "sites": [["Ca", "2a", 0, 0, 0], ["Fe", "8c", 0.25, 0.25, 0.25], ["Sb", "24g", 0, 0.1576, 0.338]], "relaxed_in": "r²SCANh", "starting_structure": "a calculated one from the Materials Project", "before_relaxation": {"space_group": "Im-3", "cell": {"a": 9.159}, "sites": [["Ca", "2a", 0, 0, 0], ["Fe", "8c", 0.25, 0.25, 0.25], ["Sb", "24g", 0, 0.1606, 0.3349]]}}, "values": {"volume_Å3_per_atom": 23.12, "density_g_per_cm3": 7.29, "formation_energy_eV_per_atom": -0.037, "band_gap_eV": 0.0, "magnetic_order": "antiferromagnetic", "net_spin_moment_μB_per_formula_unit": 0.0, "largest_atomic_spin_moment_μB": 1.93}, "notes_on_the_results": {"notes": ["Relaxed CaFe₄Sb₁₂: space group Im-3, 17 atoms in the primitive cell, 23.12 Å³ per atom, 7.29 g/cm³", "Neighbours: Ca has 12 Sb at 3.44 Å [distorted icosahedron]. Fe has 6 Sb at 2.59 Å [octahedron, angles 85 to 95°]. Sb has 2 Fe at 2.59 Å (126° apart), 2 Sb at 2.91 and 2.99 Å and 1 Ca at 3.44 Å. The shortest Ca–Fe distance is 4.00 Å.", "Formation energy: −0.037 eV per atom, from fcc Ca (space group Fm-3m), ferromagnetic bcc Fe (space group Im-3m) and rhombohedral Sb (space group R-3m).", "Magnetism: antiferromagnetic, with no net moment. Spins are opposed in all of the Fe–Fe pairs at 4.61 Å and in none at 6.53 Å. The spins form alternating (111) layers, 2.7 Å apart. The moments within atomic spheres, whose radii are about 0.4 of each atom's shortest bond and so grow with it, are Fe ±1.93 μB. r²SCAN searched the magnetic orders from ten collinear starts, and its best with opposed spins was then relaxed in r²SCANh, as were parallel spins. In r²SCANh it lies 111 meV per Fe below them, give or take 85 on these k-meshes. In r²SCAN itself, the best order with opposed spins lies 46 meV per Fe below parallel spins.", "r²SCAN had relaxed the crystal to 22.90 Å³ per atom.", "Band gap (r²SCANh): none, so it is a metal. The run keeps the crystal's symmetry, so it would miss a gap that needs orbitals or charges to order."]}, "run_times": {"this_calculation": ["r²SCAN single point, 8 runs: from 10 s (17 atoms, 3×3×3 k-mesh, spin-polarised) to 24 s (17 atoms, 108 k-points, spin-polarised, light settings) on 4 vCPUs (AMD EPYC), summing to 2.1 min.", "r²SCAN single point, 15 runs (spin-polarised): from 10 s (17 atoms, 5×5×5 k-mesh, light settings) to 43 s (34 atoms, 128 k-points) on 16 vCPUs, summing to 4.9 min.", "r²SCAN relaxation, 5 runs (spin-polarised): from 14 s (17 atoms, 5×5×5 k-mesh, 5 steps) to 40 s (34 atoms, 54 k-points, 6 steps) on 16 vCPUs (AMD EPYC), summing to 1.8 min.", "r²SCANh single point, 2 runs (34 atoms, 2×2×2 k-mesh, spin-polarised): 8.4 to 13 min each on 32 vCPUs.", "r²SCANh single point, 4 runs (17 atoms, 16 k-points, spin-polarised): 2.8 to 3.8 min each on 16 vCPUs (AMD EPYC), summing to 13 min.", "r²SCANh relaxation (34 atoms, 2×2×2 k-mesh, spin-polarised, 5 steps): 32 min on 32 vCPUs (Intel Xeon).", "r²SCANh relaxation (17 atoms, 16 k-points, spin-polarised, 5 steps): 13 min on 16 vCPUs (AMD EPYC).", "Together these used 37 vCPU-hours."]}}